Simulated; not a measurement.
{"material": "monolayer α-In₂Se₃ (tetrahedral In down) on ZrTe₂", "family": "contacts to monolayer semiconductors", "design": {"channel": "tetra-down-In2Se3", "contact": "ZrTe2", "face": null}, "system": "monolayer α-In₂Se₃ (tetrahedral In down) on ZrTe₂", "channel": "α-In₂Se₃ (tetrahedral In down)", "contact": "ZrTe₂", "contact_structure": "1T", "contact_face": "(0001)", "method": "One unstrained sheet on a slab of the contact, relaxed in r²SCAN+rVV10 by our DFT code, with 0.1 eV of Gaussian smearing, from a structure that the learned potential PET-MAD had chosen and relaxed. The free sheet's HSE06 band edges, with spin–orbit shifts from r²SCAN in VASP, are placed by the electrostatic potential at the sheet's innermost atoms. The values are the cells' weighted mean.", "check_against_measurements": {"summary": "Against published spectra of 18 monolayers on clean conductors (such as those of Bruix et al.), hole barriers were 0.20 eV off (root mean square, and 0.64 at worst), and the change from one channel to another 0.13 eV off, while three monolayer transistors' electron barriers (Xing et al. and Liu et al.) were 0.16 to 0.63 eV under the calculated ones. The change from one contact to another is much less sure: in those spectra it was 0.23 eV off, no better than predicting no change (0.20), and in devices, mostly of thicker flakes that were calculated as one sheet, it was 0.34 eV off against 0.42, a gain that rests on one laboratory's series, with only 5 of 14 large calculated changes measured at half their size or more. One more measured contact gave no result, as its relaxation didn't settle. A later comparison, with one spectrum each of MoSSe, WSSe, PtTe₂, phosphorene, arsenene and PbI₂ (such as that of Sakano et al.), was worse: their hole barriers were 0.38 eV off (0.73 for phosphorene), and a change of channel 0.41 eV, against 0.73 for predicting none. Beyond those, only the dichalcogenides of Mo and W, PtSe₂, InSe and GaSe were compared. The other properties, the metallic compounds and most of the other contacts weren't.", "properties": {"electron barrier": {"bar": "missed, with an error of 0.23 eV in a change of contact in spectra, against 0.20 for predicting no change, though it met the bar in devices and, over all the spectra, for a change of channel", "least_change_taken_as_resolved": "0.45 eV"}, "hole barrier": {"bar": "missed, with an error of 0.23 eV in a change of contact in spectra, against 0.20 for predicting no change, though it met the bar in devices and, over all the spectra, for a change of channel", "least_change_taken_as_resolved": "0.45 eV"}}, "failed": {"a barrier's change between two contacts, against spectra": "an error in a change of 0.23 eV, against a bar of 0.40 and 0.20 for predicting no change, though it beat that against devices"}}, "limits": "This is an ideal, clean and static contact to an undoped sheet, unlike a metal that is evaporated straight onto one. The free sheet's edges are moved rigidly, which leaves out the contact's screening of the gap and the mixing of their states. Barriers read from transistors can be far lower. Only pure Fe, Co and Ni have spin, and no charge density wave is looked for, though a contact's free top layer can relax into one. The sheet can shift one thin slab's work function by up to about 0.3 eV.", "notes": ["its edges are moved with the potential at its middle, so once carriers enter a band that lies on one side, the barriers can be off by about 0.3 eV"], "definitions": "The electron barrier is the sheet's conduction edge less the Fermi level, and the hole barrier the Fermi level less its valence edge. The spacing is between the two facing planes of atoms. The work of separation parts the two without letting either relax.", "free_sheet": {"structure": "α", "lattice_A": [4.028, 4.028], "ionisation_energy_eV": 5.498, "electron_affinity_eV": 3.96}, "values": {"electron_barrier_eV": 1.038, "hole_barrier_eV": 0.499, "work_function_of_slab_underside_eV": 5.036, "vacuum_level_change_on_adding_sheet_eV": 1.332, "rigid_work_of_separation_J_per_m2": 0.274, "spacing_between_outer_planes_A": 3.251}, "cells": [{"contact_thickness": "2 layers", "contact_strains": [0.0092, 0.0092], "area_A2": 14.05, "weight": 0.768, "values": {"electron_barrier_eV": 1.072, "hole_barrier_eV": 0.466, "work_function_of_slab_underside_eV": 5.06, "vacuum_level_change_on_adding_sheet_eV": 1.341, "rigid_work_of_separation_J_per_m2": 0.287, "spacing_between_outer_planes_A": 3.163}, "largest_force_eV_per_A": 0.011, "structure_from_learned_potential": {"cell_A": [[4.028, 0.0, 0.0], [-2.014, 3.488, 0.0], [0.0, 0.0, 34.371]], "symbols": ["Se", "In", "Se", "In", "Se", "Te", "Zr", "Te", "Te", "Zr", "Te"], "positions_A": [[0.017, 2.343, 20.638], [0.013, 4.668, 21.868], [0.072, 4.696, 24.378], [2.106, 3.535, 26.061], [0.092, 2.372, 27.37], [0.02, -0.015, 17.403], [2.03, 1.131, 15.651], [0.022, 2.307, 13.898], [0.0, 0.0, 10.503], [2.014, 1.163, 8.753], [0.0, 2.326, 7.0]]}, "structure_after_dft": {"cell_A": [[4.028, 0.0, 0.0], [-2.014, 3.488, 0.0], [0.0, 0.0, 34.371]], "symbols": ["Se", "In", "Se", "In", "Se", "Te", "Zr", "Te", "Te", "Zr", "Te"], "positions_A": [[0.045, 2.342, 20.549], [0.046, 4.668, 21.791], [0.053, 4.678, 24.299], [2.069, 3.518, 25.981], [0.055, 2.355, 27.293], [0.02, 0.008, 17.386], [2.033, 1.172, 15.63], [0.018, 2.333, 13.876], [0.0, 0.0, 10.666], [2.014, 1.163, 8.914], [0.0, 2.326, 7.155]]}}, {"contact_thickness": "2 layers", "contact_strains": [-0.0304, -0.0304], "area_A2": 168.6, "weight": 0.232, "values": {"electron_barrier_eV": 0.927, "hole_barrier_eV": 0.61, "work_function_of_slab_underside_eV": 4.956, "vacuum_level_change_on_adding_sheet_eV": 1.299, "rigid_work_of_separation_J_per_m2": 0.232, "spacing_between_outer_planes_A": 3.542}, "largest_force_eV_per_A": 0.01, "structure_from_learned_potential": {"cell_A": [[0.0, 13.953, 0.0], [-12.083, -6.976, 0.0], [0.0, 0.0, 35.059]], "symbols": ["Se", "In", "Se", "In", "Se", "Se", "In", "Se", "In", "Se", "Se", "In", "Se", "In", "Se", "Se", "In", "Se", "In", "Se", "Se", "In", "Se", "In", "Se", "Se", "In", "Se", "In", "Se", "Se", "In", "Se", "In", "Se", "Se", "In", "Se", "In", "Se", "Se", "In", "Se", "In", "Se", "Se", "In", "Se", "In", "Se", "Se", "In", "Se", "In", "Se", "Se", "In", "Se", "In", "Se", "Te", "Te", "Te", "Te", "Te", "Te", "Te", "Te", "Te", "Te", "Te", "Te", "Te", "Zr", "Zr", "Zr", "Zr", "Zr", "Zr", "Zr", "Zr", "Zr", "Zr", "Zr", "Zr", "Zr", "Te", "Te", "Te", "Te", "Te", "Te", "Te", "Te", "Te", "Te", "Te", "Te", "Te", "Te", "Te", "Te", "Te", "Te", "Te", "Te", "Te", "Te", "Te", "Te", "Te", "Te", "Zr", "Zr", "Zr", "Zr", "Zr", "Zr", "Zr", "Zr", "Zr", "Zr", "Zr", "Zr", "Zr", "Te", "Te", "Te", "Te", "Te", "Te", "Te", "Te", "Te", "Te", "Te", "Te", "Te"], "positions_A": [[-12.208, 5.43, 21.301], [-12.214, 7.758, 22.537], [-12.2, 7.773, 25.048], [-10.183, 6.618, 26.753], [-12.198, 5.447, 28.045], [-8.167, 5.433, 21.347], [-8.196, 7.766, 22.56], [-8.171, 7.774, 25.07], [-6.154, 6.613, 26.769], [-8.172, 5.444, 28.059], [-10.203, 8.911, 21.303], [-10.203, 11.262, 22.496], [-10.185, 11.262, 25.009], [-8.169, 10.102, 26.729], [-10.189, 8.953, 28.038], [-12.21, 12.435, 21.257], [-12.211, 14.756, 22.496], [-12.2, 14.764, 25.009], [-10.182, 13.588, 26.682], [-12.187, 12.432, 28.012], [-6.191, 8.946, 21.336], [-6.183, 11.284, 22.536], [-6.154, 11.269, 25.047], [-4.135, 10.1, 26.745], [-6.155, 8.948, 28.054], [-8.186, 12.425, 21.27], [-8.171, 14.751, 22.509], [-8.159, 14.759, 25.021], [-6.154, 13.584, 26.725], [-8.18, 12.432, 28.02], [-10.179, 15.91, 21.274], [-10.2, 18.216, 22.54], [-10.18, 18.246, 25.051], [-8.169, 17.075, 26.738], [-10.185, 15.9, 28.021], [-2.154, 8.958, 21.291], [-2.152, 11.27, 22.535], [-2.131, 11.274, 25.046], [-0.108, 10.105, 26.719], [-2.113, 8.936, 28.035], [-4.162, 12.437, 21.297], [-4.138, 14.758, 22.538], [-4.137, 14.758, 25.05], [-2.127, 13.591, 26.737], [-4.141, 12.428, 28.044], [-6.137, 15.928, 21.306], [-6.142, 18.239, 22.562], [-6.149, 18.247, 25.072], [-4.144, 17.076, 26.746], [-6.159, 15.905, 28.044], [-2.125, 15.916, 21.293], [-2.119, 18.246, 22.523], [-2.131, 18.245, 25.035], [-0.118, 17.081, 26.711], [-2.121, 15.919, 28.04], [-4.142, 19.429, 21.329], [-4.157, 21.753, 22.551], [-4.147, 21.74, 25.061], [-2.124, 20.567, 26.717], [-4.126, 19.404, 28.05], [0.016, 0.026, 17.744], [-0.932, 3.757, 17.761], [-3.726, 1.079, 17.752], [-6.485, -1.614, 17.752], [-9.261, -4.281, 17.735], [-1.861, 7.5, 17.752], [-4.669, 4.826, 17.707], [-7.449, 2.169, 17.738], [-10.216, -0.528, 17.78], [-2.774, 11.267, 17.752], [-5.556, 8.572, 17.7], [-8.356, 5.934, 17.694], [-11.15, 3.249, 17.753], [-1.558, 1.604, 15.922], [-2.479, 5.345, 15.912], [-5.279, 2.66, 15.9], [-8.054, -0.01, 15.935], [-10.842, -2.684, 15.938], [-3.386, 9.113, 15.903], [-6.194, 6.43, 15.86], [-8.999, 3.759, 15.898], [-11.771, 1.068, 15.943], [-4.326, -1.084, 15.92], [-7.106, -3.758, 15.896], [-9.919, 7.529, 15.89], [-0.62, 11.815, 15.918], [-2.163, -0.531, 14.08], [-3.094, 3.213, 14.075], [-5.89, 0.523, 14.082], [-8.676, -2.135, 14.09], [-11.468, -4.806, 14.08], [-4.0, 6.974, 14.06], [-6.82, 4.279, 14.054], [-9.607, 1.6, 14.093], [-0.295, 5.908, 14.098], [-4.935, 10.739, 14.071], [-7.742, 8.067, 14.051], [-10.54, 5.376, 14.068], [-1.215, 9.66, 14.086], [0.0, 0.0, 10.665], [-0.93, 3.756, 10.665], [-3.718, 1.073, 10.665], [-6.506, -1.61, 10.665], [-9.295, -4.293, 10.665], [-1.859, 7.513, 10.665], [-4.648, 4.83, 10.665], [-7.436, 2.147, 10.665], [-10.224, -0.537, 10.665], [-2.788, 11.27, 10.665], [-5.577, 8.586, 10.665], [-8.366, 5.903, 10.665], [-11.154, 3.22, 10.665], [-1.549, 1.61, 8.834], [-2.479, 5.366, 8.834], [-5.267, 2.683, 8.834], [-8.056, 0.0, 8.834], [-10.844, -2.683, 8.834], [-3.408, 9.123, 8.834], [-6.197, 6.44, 8.834], [-8.985, 3.756, 8.834], [-11.774, 1.073, 8.834], [-4.338, -1.073, 8.834], [-7.126, -3.756, 8.834], [-9.915, 7.513, 8.834], [-0.62, 11.806, 8.834], [-2.169, -0.537, 7.0], [-3.098, 3.22, 7.0], [-5.887, 0.537, 7.0], [-8.675, -2.147, 7.0], [-11.464, -4.83, 7.0], [-4.028, 6.976, 7.0], [-6.816, 4.293, 7.0], [-9.605, 1.61, 7.0], [-0.31, 5.903, 7.0], [-4.957, 10.733, 7.0], [-7.746, 8.05, 7.0], [-10.534, 5.366, 7.0], [-1.239, 9.66, 7.0]]}, "structure_after_dft": {"cell_A": [[0.0, 13.953, 0.0], [-12.083, -6.976, 0.0], [0.0, 0.0, 35.059]], "symbols": ["Se", "In", "Se", "In", "Se", "Se", "In", "Se", "In", "Se", "Se", "In", "Se", "In", "Se", "Se", "In", "Se", "In", "Se", "Se", "In", "Se", "In", "Se", "Se", "In", "Se", "In", "Se", "Se", "In", "Se", "In", "Se", "Se", "In", "Se", "In", "Se", "Se", "In", "Se", "In", "Se", "Se", "In", "Se", "In", "Se", "Se", "In", "Se", "In", "Se", "Se", "In", "Se", "In", "Se", "Te", "Te", "Te", "Te", "Te", "Te", "Te", "Te", "Te", "Te", "Te", "Te", "Te", "Zr", "Zr", "Zr", "Zr", "Zr", "Zr", "Zr", "Zr", "Zr", "Zr", "Zr", "Zr", "Zr", "Te", "Te", "Te", "Te", "Te", "Te", "Te", "Te", "Te", "Te", "Te", "Te", "Te", "Te", "Te", "Te", "Te", "Te", "Te", "Te", "Te", "Te", "Te", "Te", "Te", "Te", "Zr", "Zr", "Zr", "Zr", "Zr", "Zr", "Zr", "Zr", "Zr", "Zr", "Zr", "Zr", "Zr", "Te", "Te", "Te", "Te", "Te", "Te", "Te", "Te", "Te", "Te", "Te", "Te", "Te"], "positions_A": [[-12.2, 5.435, 21.216], [-12.21, 7.76, 22.465], [-12.202, 7.772, 24.973], [-10.188, 6.621, 26.675], [-12.204, 5.449, 27.968], [-8.159, 5.441, 21.276], [-8.188, 7.775, 22.5], [-8.174, 7.773, 25.006], [-6.158, 6.616, 26.698], [-8.179, 5.444, 27.987], [-10.196, 8.917, 21.23], [-10.195, 11.268, 22.434], [-10.188, 11.26, 24.943], [-8.174, 10.104, 26.659], [-10.197, 8.955, 27.968], [-12.202, 12.435, 21.176], [-12.199, 14.757, 22.425], [-12.203, 14.76, 24.936], [-10.186, 13.591, 26.608], [-12.193, 12.436, 27.941], [-6.18, 8.947, 21.266], [-6.169, 11.291, 22.466], [-6.159, 11.267, 24.974], [-4.138, 10.104, 26.665], [-6.158, 8.952, 27.984], [-8.179, 12.426, 21.191], [-8.164, 14.752, 22.439], [-8.164, 14.756, 24.948], [-6.158, 13.585, 26.644], [-8.184, 12.435, 27.949], [-10.172, 15.912, 21.189], [-10.194, 18.219, 22.468], [-10.183, 18.244, 24.976], [-8.172, 17.076, 26.659], [-10.19, 15.904, 27.947], [-2.144, 8.958, 21.21], [-2.142, 11.274, 22.46], [-2.134, 11.271, 24.968], [-0.111, 10.108, 26.636], [-2.115, 8.941, 27.96], [-4.153, 12.438, 21.209], [-4.128, 14.756, 22.464], [-4.14, 14.756, 24.972], [-2.131, 13.594, 26.654], [-4.145, 12.432, 27.968], [-6.132, 15.927, 21.225], [-6.136, 18.236, 22.497], [-6.152, 18.246, 25.003], [-4.148, 17.078, 26.666], [-6.162, 15.905, 27.968], [-2.12, 15.917, 21.207], [-2.109, 18.244, 22.453], [-2.133, 18.243, 24.962], [-0.123, 17.085, 26.635], [-2.127, 15.921, 27.966], [-4.136, 19.428, 21.256], [-4.141, 21.753, 22.487], [-4.15, 21.738, 24.993], [-2.128, 20.572, 26.641], [-4.129, 19.405, 27.978], [0.008, 0.018, 17.682], [-0.937, 3.751, 17.698], [-3.73, 1.07, 17.689], [-6.492, -1.62, 17.69], [-9.271, -4.289, 17.672], [-1.865, 7.496, 17.69], [-4.67, 4.82, 17.65], [-7.452, 2.158, 17.679], [-10.221, -0.535, 17.717], [-2.779, 11.262, 17.689], [-5.564, 8.568, 17.644], [-8.364, 5.921, 17.637], [-11.157, 3.239, 17.692], [-1.557, 1.612, 15.858], [-2.481, 5.356, 15.853], [-5.279, 2.669, 15.841], [-8.056, -0.005, 15.873], [-10.844, -2.678, 15.876], [-3.392, 9.119, 15.845], [-6.196, 6.436, 15.81], [-8.996, 3.762, 15.841], [-11.772, 1.074, 15.881], [-4.33, -1.079, 15.856], [-7.111, -3.754, 15.839], [-9.918, 7.53, 15.832], [-0.618, 11.818, 15.856], [-2.168, -0.533, 14.032], [-3.102, 3.214, 14.028], [-5.895, 0.521, 14.033], [-8.68, -2.14, 14.04], [-11.473, -4.81, 14.032], [-4.01, 6.972, 14.015], [-6.825, 4.279, 14.01], [-9.611, 1.599, 14.043], [-0.303, 5.906, 14.048], [-4.942, 10.734, 14.024], [-7.747, 8.061, 14.007], [-10.542, 5.373, 14.021], [-1.222, 9.659, 14.038], [0.0, 0.0, 10.827], [-0.93, 3.756, 10.827], [-3.718, 1.073, 10.827], [-6.506, -1.61, 10.827], [-9.295, -4.293, 10.827], [-1.859, 7.513, 10.827], [-4.648, 4.83, 10.827], [-7.436, 2.147, 10.827], [-10.224, -0.537, 10.827], [-2.788, 11.27, 10.827], [-5.577, 8.586, 10.827], [-8.366, 5.903, 10.827], [-11.154, 3.22, 10.827], [-1.549, 1.61, 9.006], [-2.479, 5.366, 9.006], [-5.267, 2.683, 9.006], [-8.056, 0.0, 9.006], [-10.844, -2.683, 9.006], [-3.408, 9.123, 9.006], [-6.197, 6.44, 9.006], [-8.985, 3.756, 9.006], [-11.774, 1.073, 9.006], [-4.338, -1.073, 9.006], [-7.126, -3.756, 9.006], [-9.915, 7.513, 9.006], [-0.62, 11.806, 9.006], [-2.169, -0.537, 7.175], [-3.098, 3.22, 7.175], [-5.887, 0.537, 7.175], [-8.675, -2.147, 7.175], [-11.464, -4.83, 7.175], [-4.028, 6.976, 7.175], [-6.816, 4.293, 7.175], [-9.605, 1.61, 7.175], [-0.31, 5.903, 7.175], [-4.957, 10.733, 7.175], [-7.746, 8.05, 7.175], [-10.534, 5.366, 7.175], [-1.239, 9.66, 7.175]]}}], "notes_on_the_results": {"notes": ["the sheet is polar, so its ionisation energy and affinity are those of the side that faces the contact; on the free sheet's far side the vacuum level differs from that side's by +1.36 eV, in r²SCAN"]}, "run_times": ["starting structure from the learned potential PET-MAD, 2 runs (11 to 138 atoms): 16 to 40 s each on 16 vCPUs (AMD EPYC).", "r²SCAN+rVV10 relaxation in our DFT code (11 atoms): 133 s on 16 vCPUs (Intel Xeon).", "r²SCAN+rVV10 single point in our DFT code (11 atoms): 39 s on 16 vCPUs (Intel Xeon).", "r²SCAN+rVV10 single points on the whole and its two parts in our DFT code (11 atoms): 40 s on 16 vCPUs (AMD EPYC).", "r²SCAN+rVV10 relaxation in our DFT code (138 atoms): 4,102 s on 60 vCPUs (Intel Xeon).", "r²SCAN+rVV10 single point in our DFT code (138 atoms): 440 s on 60 vCPUs (AMD EPYC).", "r²SCAN+rVV10 single points on the whole and its two parts in our DFT code (138 atoms): 946 s on 60 vCPUs (Intel Xeon)."]}